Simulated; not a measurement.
{"title": "CF₃• breaking the Si–Si back bond of (*Si)₃SiF, on Si(111), with one F on each top Si atom", "sort": "a radical's attack on a back bond", "process": "chemical etching, by neutral molecules or atoms in a vacuum, with no ions, light or solvent", "equation": "(*Si)₃SiF + CF₃(g) → (*Si)₂SiF(CF₃) + *Si•", "notation": "A star marks an atom that is bound to the rest of the solid, a dot a dangling bond, and (g) one molecule or atom in the gas.", "surface": "Si(111), with one F on each top Si atom.", "molecules": ["CF₃, trifluoromethyl radical"], "series": [{"series": "A radical breaks one of a surface atom's bonds (the surface: Si(111), with one F on each top Si atom; the site: 1; the bond: to *Si (a back bond); the atom's end groups: F; the atom's bonds to the solid: 3; the atom that the radical attacks: the reacting one)", "what_changes": "the etchant", "here": "CF₃"}, {"series": "A radical breaks one of a surface atom's bonds (the etchant: CF₃; the atom's end groups: F; the atom's bonds to the solid: 3; the atom that the radical attacks: the reacting one; the kind of bond: one to the solid)", "what_changes": "the surface and its site, and where an atom has unlike bonds the one that breaks", "here": "Si(111), with one F on each top Si atom; site 1; (*Si)₃SiF; bond to *Si (a back bond)"}], "method": {"slab": "The slab was cut from the bulk crystal, with 3 bilayers and an H-capped back. The lowest bilayer and its H are held. For this record DFT relaxed all but the 27 held atoms of the slab's 72 (Si₅₄H₉F₉), in a periodic cell of 11.53 by 11.53 Å at 120° (1.15 nm²) that is 27.5 Å high.", "dft": "Plane-wave PAW DFT, with a cutoff of 570 eV (around which the plane waves fade out), a 2×2 mesh of k-points shifted from Γ by 0.5 and 0.5 of a step, Gaussian smearing of 0.01 eV and a dipole correction. Each gas is one molecule in a box, at the same cutoff. Structures were converged on r²SCAN+rVV10's own forces, to 0.03 eV/Å unless a doubt says otherwise, by our optimiser, in which a learned potential only chooses the next point. Each energy is then a single point with a search for lower electronic states, magnetic ones included. The values in HSE06-D3(BJ), rev-vdW-DF2 and RPBE are such single points on r²SCAN+rVV10's structures, and not those methods' own minima or saddles. RPBE has no dispersion term, so can put a state that dispersion binds, as it does a large adsorbed molecule, far too high.", "search": "Paths were searched with the potential PET-MAD (PET-MAD-S 1.6, learned from r²SCAN without spin), with D3(BJ) added. From 3 choices of reacting atoms it relaxed 112 poses with the bonds half made, tried to climb from 18 of them to saddles, and drove the bonds from 26 other starts, and found 10 paths, repeats included. 2 of the lowest paths were then tried in DFT. The record gives one that runs downhill from the gas if there is one, and otherwise the lowest, preferring those without side reactions. Each saddle has a negative curvature in DFT, and was followed down on both sides. A lower path, or another reaction altogether, may exist. Any barrier between the gas and the path's start wasn't searched for in DFT. Beside those counts, a second search from 37 new starts, with another learned potential, offered DFT two further paths. The path that is given came from it. Paths that begin after some other reaction were refused. That was so for 6 of the first search's tries, so another reaction may come first. The lowest product was also sought by a second search, from new starts. Products with no other broken bond were also sought from every side of the bond. In a further try DFT led the etchant to the bond along 5 open lines, which PET-MAD had helped to choose. On a line, one of the etchant's atoms was held near points 0.2 Å apart while the rest relaxed roughly, and was then let go. Saddles were sought freely from the humps of any line that ended as asked. Of 5 starts, 5 gave the step's new bonds with no other change, and none took the etchant to another atom or bond. That gave no sound path that is over 0.1 eV lower.", "clusters": "A value “on a cluster” is the slab's in HSE06-D3(BJ), plus the named method's less HSE06-D3(BJ)'s on CH15F4Si7, which is cut from each structure around the reacting atoms, with H on its 15 cut bonds. A gas is its own cluster. Those runs are the DFT code's, all-electron and scalar-relativistic, with the functionals in x2c-TZVPPall with added diffuse functions, and with no counterpoise correction. CCSD(T) is on restricted Hartree–Fock orbitals, with a frozen core and frozen natural orbitals, in x2c-TZVPPall, and MP2 adds the step to x2c-QZVPPall with diffuse functions, without extrapolating. Whatever the cluster leaves out, such as most of a molecule's binding by dispersion, stays the hybrid's. As a test of the cut, the change from r²SCAN+rVV10 to HSE06-D3(BJ) in the barrier differs by 0.07 eV between cluster and slab, or 10% of that value. The lowest product has a cluster of its own, around its reacting atoms and any other changed bonds, which is cut from the surface before the step too. No test of that cut is given.", "zero_point_terms": "They are harmonic, from the vibrations of 12 atoms at and around the reacting bonds, with all the others held.", "warnings": "The optimiser's points go through the program's interface for dynamics, which can warn of a trajectory's energy whenever the search jumps to an unrelated structure. A real change of electronic state at a given structure shows against its single point, and is then listed as a doubt."}, "known_errors": ["For five abstractions of H from silanes and germane by H or Br atoms in the gas, whose measured activation energies are 0.03 to 0.22 eV, r²SCAN+rVV10 and HSE06-D3(BJ) gave no barrier, and CCSD(T) on r²SCAN+rVV10's paths was 67% too low, so all missed our mark. The highest step of one atom's removal didn't predict the measured activation energies of eight whole etches of Si and SiO₂, and missed our mark. Three of those, all by halogens or their atoms, had a stage for which no path to a stable product was found, and the other five were off by 0.8 eV on average (about 80%).", "In a random 44 steps with a whole barrier, a harder search from another seed moved that by a mean 0.04 eV (3%), and lowered no highest saddle by over 0.05 eV, but in two it found only a barrier 0.3 or 0.5 eV (5 or 48%) higher. Of eight with a partial or stray path, it lowered one by 1.05 eV (75% of those barriers' mean). Of 11 with no barrier, it gave a saddle in one. ", "Energies are electronic ones, extrapolated to no smearing, with no zero-point, thermal or entropy terms and no spin–orbit coupling. They hold for this slab and coverage, and the slab's size wasn't varied for this case.", "A radical's barrier depends on the side from which it comes, and even a harder search can miss the best side. "], "doubts": ["Semilocal DFT spreads an unpaired electron too widely, which usually lowers a radical's barriers, and can remove them.", "The full, ordered layer is an idealised ending.", "Some of these results are doubtful; see the notes after them."], "reacting_bonds": {"mechanism_searched": "The radical binds to the reacting Si atom, and the bond parts. An attack on the bond's other atom is another step.", "site_and_mechanism": "directly", "bonds_to_form": ["Si46–C73"], "bonds_to_break": ["Si46–Si43"]}, "outcome": "Two saddles were found on the path.", "values": [{"quantity": "barrier", "definition": "The energy of saddle 1 less that of the path's start. It's the path's largest rise from a minimum to a later saddle.", "eV": {"r²SCAN+rVV10": 0.69, "CCSD(T) on a cluster": 1.02, "HSE06-D3(BJ)": 0.9, "rev-vdW-DF2": 0.6, "RPBE": 1.01, "ωB97M-V on a cluster": 0.87}, "agreement": "The slab's 3 methods with dispersion span 0.30 eV, or 43% of r²SCAN+rVV10's value.", "zero_point_term_to_add_eV": {"r²SCAN+rVV10": -0.01}}, {"quantity": "saddle's energy from the gas", "definition": "The energy of saddle 1 less that of the reactants apart. It's negative where the saddle lies below the gas's level.", "eV": {"r²SCAN+rVV10": 0.49, "CCSD(T) on a cluster": 0.9, "HSE06-D3(BJ)": 0.78, "rev-vdW-DF2": 0.47, "RPBE": 1.16, "ωB97M-V on a cluster": 0.76}, "agreement": "The slab's 3 methods with dispersion agree on the sign, and span 0.31 eV, or 63% of r²SCAN+rVV10's value. RPBE, without dispersion, has the same sign as r²SCAN+rVV10.", "zero_point_term_to_add_eV": {"r²SCAN+rVV10": 0.01}}, {"quantity": "reverse barrier", "definition": "The energy of saddle 1 less that of intermediate 1. It's the largest such rise on the way back from the path's end.", "eV": {"r²SCAN+rVV10": 0.83, "CCSD(T) on a cluster": null, "HSE06-D3(BJ)": 0.72, "rev-vdW-DF2": 0.92, "RPBE": 0.81, "ωB97M-V on a cluster": null}, "agreement": "The slab's 3 methods with dispersion span 0.20 eV, or 24% of r²SCAN+rVV10's value.", "zero_point_term_to_add_eV": {"r²SCAN+rVV10": -0.02}}, {"quantity": "largest rise", "definition": "Each method's own largest rise from one state to a later one, between the reactants and the products, among the states that it calculated. In r²SCAN+rVV10 it's from the path's start to saddle 1.", "eV": {"r²SCAN+rVV10": 0.69, "CCSD(T) on a cluster": 1.02, "HSE06-D3(BJ)": 0.9, "rev-vdW-DF2": 0.6, "RPBE": 1.16, "ωB97M-V on a cluster": 0.87}, "agreement": "The slab's 3 methods with dispersion span 0.30 eV, or 43% of r²SCAN+rVV10's value.", "zero_point_term_to_add_eV": {"r²SCAN+rVV10": -0.01}}, {"quantity": "adsorption energy", "definition": "The energy of the path's start less that of the reactants apart. It's negative where the gas binds, before it reacts. Only places near the reacting sites were searched.", "eV": {"r²SCAN+rVV10": -0.19, "CCSD(T) on a cluster": -0.11, "HSE06-D3(BJ)": -0.11, "rev-vdW-DF2": -0.13, "RPBE": 0.15, "ωB97M-V on a cluster": -0.12}, "agreement": "The slab's 3 methods with dispersion agree on the sign, and span 0.08 eV, or 42% of r²SCAN+rVV10's value. RPBE, without dispersion, has the opposite sign to r²SCAN+rVV10.", "zero_point_term_to_add_eV": {"r²SCAN+rVV10": 0.02}}, {"quantity": "reaction energy", "definition": "The energy of the path's end less that of the reactants apart. It's negative where the step releases energy. The product is the minimum in which this path ends, and may not be the lowest.", "eV": {"r²SCAN+rVV10": -0.14, "CCSD(T) on a cluster": 0.08, "HSE06-D3(BJ)": 0.11, "rev-vdW-DF2": -0.14, "RPBE": 0.64, "ωB97M-V on a cluster": -0.07}, "agreement": "The slab's 3 methods with dispersion disagree on the sign, and span 0.25 eV, or 179% of r²SCAN+rVV10's value. RPBE, without dispersion, has the opposite sign to r²SCAN+rVV10. CCSD(T) on a cluster has the opposite sign to r²SCAN+rVV10.", "zero_point_term_to_add_eV": {"r²SCAN+rVV10": 0.03}}, {"quantity": "reaction energy to the lowest product found", "definition": "The same equation's energy, to the lowest product found, which DFT reached at the end of one of the further try's lines. No path to that product is given. This case's series take this value. Its route or site: directly. In it Si43 is bonded to Si52, Si47 and Si28; Si46 is bonded to F64, C73, Si37 and Si45; C73 is bonded to F75, F76, F74 and Si46.", "eV": {"r²SCAN+rVV10": -0.2, "CCSD(T) on a cluster": 0.03, "HSE06-D3(BJ)": 0.03, "rev-vdW-DF2": -0.22, "RPBE": 0.58, "ωB97M-V on a cluster": -0.13}, "agreement": "The slab's 3 methods with dispersion lie on both sides of zero, and span 0.25 eV, or 125% of r²SCAN+rVV10's value. RPBE, without dispersion, has the opposite sign to r²SCAN+rVV10."}], "notes": ["CCSD(T) on a cluster gave no energy for intermediate 1 and saddle 2. A closed shell or a doublet on the cluster can't stand for the slab's spin.", "HSE06-D3(BJ)'s values, and those on a cluster that build on them, are less sure, since the program warned of intermediate 1 and the path's end (dispersion reference change).", "ωB97M-V on a cluster gave no energy for intermediate 1 and saddle 2. A closed shell or a doublet on the cluster can't stand for the slab's spin."], "states": {"about": "All of these are r²SCAN+rVV10's, unless a key names another method. An atom's number is its place in the cell, and a bonded neighbour is any atom within about 1.3 times the sum of the covalent radii, which at a saddle can be a mere contact. Energies count from the surface before the step, with any arriving gas far away. An imaginary wavenumber is from DFT's curvature along a direction that the optimiser's model gave, so its size is a lower limit. Bader's charges are left out where their basins were doubtful, and on a slab with covalent bonds between like atoms, where their signs can mislead. Löwdin's are on another scale, and are too positive by the electrons that their orbitals miss, as their mean shows. Atoms' moments are Hirshfeld's. A slab's gap and edges are those of the whole thin slab at its k-points, surface states and underside included, so they aren't the material's own. Those points omit Γ, so they can overstate even the slab's gap, and serve only to compare states. Where a molecule has no bound empty level, its LUMO is a state of its box. The dipole is the whole cell's, and is positive where its positive end is on top.", "in_order": [{"state": "the surface before the step", "is": "a minimum", "lengths_Å": {"Si46–Si43": 2.35}, "bonded_neighbours_Å": {"Si43": "Si47 2.34, Si52 2.34, Si46 2.35, Si28 2.36", "Si46": "F64 1.60, Si37 2.34, Si45 2.34, Si43 2.35"}, "loewdin_charges_e": {"Si43": -0.1, "Si46": 0.73, "mean of all atoms": 0.05}, "gap_eV": {"r²SCAN+rVV10": 1.29, "HSE06-D3(BJ)": 1.73}, "band_edges_from_the_vacuum_eV": {"r²SCAN+rVV10": {"highest_filled": -6.8, "lowest_empty": -5.51}, "HSE06-D3(BJ)": {"highest_filled": -7.18, "lowest_empty": -5.45}}, "dipole_e_Å": -1.21}, {"state": "the arriving gas", "is": "a molecule of CF₃", "bonded_neighbours_Å": {"C73": "F75 1.32, F76 1.32, F74 1.32"}, "loewdin_charges_e": {"C73": 0.85, "mean of all atoms": 0.06}, "moments_muB": {"molecule": 1.0, "C73": 0.66, "F74": 0.11, "F75": 0.11, "F76": 0.11}, "homo_lumo_gap_eV": {"r²SCAN+rVV10": 3.85, "HSE06-D3(BJ)": 4.78}}, {"state": "the path's start", "is": "a minimum", "energy_eV": -0.19, "lengths_Å": {"Si46–C73": 4.07, "Si46–Si43": 2.34}, "bonded_neighbours_Å": {"Si43": "Si46 2.34, Si52 2.34, Si47 2.34, Si28 2.35", "Si46": "F64 1.60, Si45 2.34, Si43 2.34, Si37 2.35", "C73": "F74 1.32, F75 1.32, F76 1.32"}, "loewdin_charges_e": {"Si43": -0.1, "Si46": 0.73, "C73": 0.83, "mean of all atoms": 0.05}, "moments_muB": {"cell": 1.0, "C73": 0.62, "F75": 0.11, "F76": 0.11, "F74": 0.11}, "gap_eV": {"r²SCAN+rVV10": 1.29, "HSE06-D3(BJ)": 1.73}, "dipole_e_Å": -1.24}, {"state": "saddle 1", "is": "a saddle", "energy_eV": 0.49, "lengths_Å": {"Si46–C73": 2.55, "Si46–Si43": 2.36}, "angles_deg": {"Si43–Si46–C73": 124}, "imaginary_wavenumber_per_cm": 231, "bonded_neighbours_Å": {"Si43": "Si47 2.34, Si28 2.35, Si52 2.35, Si46 2.36", "Si46": "F64 1.64, Si43 2.36, Si45 2.36, Si37 2.47", "C73": "F74 1.32, F76 1.32, F75 1.32"}, "loewdin_charges_e": {"Si43": -0.1, "Si46": 0.65, "C73": 0.79, "mean of all atoms": 0.05}, "moments_muB": {"cell": 1.0, "C73": 0.37, "Si37": 0.13}, "gap_eV": {"r²SCAN+rVV10": 0.57, "HSE06-D3(BJ)": 1.03}, "dipole_e_Å": -1.08}, {"state": "intermediate 1", "is": "a minimum", "energy_eV": -0.34, "lengths_Å": {"Si46–C73": 1.97, "Si46–Si43": 2.35}, "bonded_neighbours_Å": {"Si43": "Si47 2.34, Si46 2.35, Si28 2.36, Si52 2.37", "Si46": "F64 1.67, C73 1.97, Si43 2.35, Si45 2.39, Si37 2.75", "C73": "F76 1.35, F74 1.35, F75 1.35, Si46 1.97"}, "loewdin_charges_e": {"Si43": -0.09, "Si46": 0.72, "C73": 0.69, "mean of all atoms": 0.05}, "gap_eV": {"r²SCAN+rVV10": 0.0, "HSE06-D3(BJ)": 0.0}, "dipole_e_Å": -1.35}, {"state": "saddle 2", "is": "a saddle", "energy_eV": 0.03, "lengths_Å": {"Si46–C73": 1.98, "Si46–Si43": 2.57}, "angles_deg": {"Si43–Si46–C73": 150}, "imaginary_wavenumber_per_cm": 98, "bonded_neighbours_Å": {"Si43": "Si47 2.33, Si28 2.33, Si52 2.37, Si46 2.57", "Si46": "F64 1.65, C73 1.98, Si45 2.36, Si37 2.52, Si43 2.57", "C73": "F76 1.33, F75 1.35, F74 1.37, Si46 1.98"}, "loewdin_charges_e": {"Si43": -0.03, "Si46": 0.73, "C73": 0.67, "mean of all atoms": 0.05}, "moments_muB": {"cell": 1.0, "Si43": 0.18, "Si37": 0.12}, "gap_eV": {"r²SCAN+rVV10": 0.19, "HSE06-D3(BJ)": 0.46}, "dipole_e_Å": -1.31}, {"state": "the path's end", "is": "a minimum", "energy_eV": -0.14, "lengths_Å": {"Si46–C73": 1.95, "Si46–Si43": 3.04}, "bonded_neighbours_Å": {"Si43": "Si28 2.31, Si47 2.33, Si52 2.33", "Si46": "F64 1.63, C73 1.95, Si45 2.36, Si37 2.36", "C73": "F75 1.35, F76 1.35, F74 1.35, Si46 1.95"}, "loewdin_charges_e": {"Si43": -0.02, "Si46": 0.81, "C73": 0.67, "mean of all atoms": 0.05}, "moments_muB": {"cell": 1.0, "Si43": 0.42}, "gap_eV": {"r²SCAN+rVV10": 0.79, "HSE06-D3(BJ)": 1.11}, "dipole_e_Å": -1.27}]}, "structures": {"about": "Positions in Å of the reacting groups and the atoms that hold them, with the vacuum along +z. The minima and saddles are r²SCAN+rVV10's. The slab is periodic in its plane, so two bonded atoms may be printed a cell apart.", "the path's start": "Si28 1.92 5.55 11.41; Si37 5.77 5.55 13.80; Si43 1.92 5.55 13.76; Si45 3.84 2.22 13.76; Si46 3.83 4.43 14.53; Si47 1.93 7.77 14.53; Si52 0.00 4.44 14.52; F64 3.78 4.40 16.13; C73 5.76 5.55 17.93; F74 5.76 4.30 18.34; F75 6.85 6.18 18.33; F76 4.67 6.18 18.32", "saddle 1": "Si28 1.93 5.55 11.40; Si37 5.74 5.53 13.96; Si43 1.95 5.57 13.75; Si45 3.88 2.23 13.74; Si46 3.71 4.36 14.73; Si47 1.93 7.78 14.51; Si52 0.01 4.47 14.52; F64 2.84 3.85 16.02; C73 4.85 5.02 16.91; F74 4.99 3.84 17.48; F75 5.99 5.68 16.95; F76 3.90 5.73 17.48", "saddle 2": "Si28 1.94 5.55 11.39; Si37 5.67 5.51 13.88; Si43 1.96 5.54 13.72; Si45 3.86 2.19 13.84; Si46 3.79 4.25 14.99; Si47 1.95 7.73 14.50; Si52 0.00 4.45 14.49; F64 2.48 4.33 15.99; C73 4.89 4.00 16.62; F74 6.03 3.29 16.39; F75 5.27 5.18 17.14; F76 4.23 3.33 17.57", "the path's end": "Si28 1.92 5.55 11.34; Si37 5.77 5.54 13.87; Si43 1.88 5.57 13.64; Si45 3.85 2.22 13.87; Si46 4.21 4.22 15.06; Si47 1.95 7.74 14.49; Si52 0.04 4.43 14.49; F64 2.98 4.94 15.85; C73 5.03 3.73 16.76; F74 6.21 3.08 16.69; F75 5.25 4.84 17.49; F76 4.19 2.95 17.46"}, "notes_on_the_results": {"doubts": ["In intermediate 1 the total moment doesn't fit the number of electrons, since levels are partly filled over the k-points. That is no true spin state of one reacting site.", "The program warned of the electronic state or energy of the path's end (changed spin)."]}, "run_times": ["search for the step's paths with the learned potential PET-MAD and D3(BJ) (76 atoms): 2,949 s on 16 vCPUs (AMD EPYC).", "starts for a second search with the learned potential PET-MAD and D3(BJ) (76 atoms): 161 s on 8 vCPUs (Intel Xeon).", "searches for saddles and their ends with a learned potential, and not DFT (76 atoms): 40 s on one shared H100.", "single points on a second search's paths with the learned potential PET-MAD and D3(BJ) (76 atoms): 52 s on 4 vCPUs (AMD EPYC).", "r²SCAN+rVV10 relaxation, with the learned potential PET-MAD choosing the steps, 11 runs (72 to 76 atoms): 77 to 1,277 s each on 16 vCPUs (AMD EPYC, AMD EPYC 9755, Intel Xeon).", "r²SCAN+rVV10 single point, with a search for lower electronic states, 16 runs (72 to 76 atoms): 110 to 532 s each on 16 vCPUs (AMD EPYC, Intel Xeon, Intel Xeon 6975P-C).", "r²SCAN+rVV10 relaxation of a molecule in the DFT code, with the learned potential PET-MAD choosing the steps, 2 runs (4 atoms): 43 to 47 s each on 8 vCPUs (AMD EPYC).", "r²SCAN+rVV10 single point of a molecule in the DFT code, with a search for lower electronic states (4 atoms): 18 s on 8 vCPUs (AMD EPYC).", "r²SCAN+rVV10 search for saddles and their ends in the DFT code, with the learned potential PET-MAD choosing the steps (76 atoms): 7,258 s on 16 vCPUs (Intel Xeon).", "search for the lowest product with the learned potential PET-MAD and D3(BJ) (76 atoms): 332 s on 16 vCPUs (AMD EPYC).", "first guesses at the step's saddles with the learned potential PET-MAD and D3(BJ) (76 atoms): 201 s on 16 vCPUs (AMD EPYC).", "relaxations with a learned potential, and not DFT (76 atoms): 38 s on one shared H100.", "checks of the proposed structures with the learned potential PET-MAD and D3(BJ) (76 atoms): 20 s on 8 vCPUs (Intel Xeon).", "rev-vdW-DF2 single point of a molecule in the DFT code, with a search for lower electronic states (4 atoms): 17 s on 8 vCPUs (AMD EPYC).", "RPBE single point of a molecule in the DFT code, with a search for lower electronic states (4 atoms): 12 s on 8 vCPUs (AMD EPYC).", "HSE06-D3(BJ) single point of a molecule in the DFT code, with a search for lower electronic states (4 atoms): 16 s on 8 vCPUs (AMD EPYC).", "rev-vdW-DF2 single point, with a search for lower electronic states, 2 runs (72 to 76 atoms): 86 to 190 s each on 16 vCPUs (AMD EPYC, Intel Xeon).", "RPBE single point, with a search for lower electronic states, 2 runs (72 to 76 atoms): 44 to 65 s each on 16 vCPUs (AMD EPYC, Intel Xeon).", "HSE06-D3(BJ) single point, with a search for lower electronic states (72 atoms): 258 s on 16 vCPUs (AMD EPYC).", "rev-vdW-DF2 single points on 5 structures in the DFT code, with a search for lower electronic states (76 atoms): 568 s on 16 vCPUs (AMD EPYC).", "RPBE single points on 5 structures in the DFT code, with a search for lower electronic states (76 atoms): 627 s on 16 vCPUs (Intel Xeon).", "HSE06-D3(BJ) single points on 5 structures in the DFT code, with a search for lower electronic states (76 atoms): 4,198 s on 16 vCPUs (Intel Xeon).", "r²SCAN+rVV10 force constants by finite differences in the DFT code, 6 runs (72 to 76 atoms): 656 to 2,646 s each on 16 vCPUs (AMD EPYC, Intel Xeon, Intel Xeon 6975P-C).", "r²SCAN+rVV10 force constants by finite differences in the DFT code (4 atoms): 129 s on 8 vCPUs (AMD EPYC).", "search for open lines to the bond with the learned potential PET-MAD and D3(BJ) (76 atoms): 750 s on 16 vCPUs (AMD EPYC).", "r²SCAN+rVV10 search for a direct attack in the DFT code, with the learned potential PET-MAD choosing the steps, 5 runs (76 atoms): 2,322 to 7,550 s each on 16 vCPUs (AMD EPYC, Intel Xeon).", "search for an intact product with the learned potential PET-MAD and D3(BJ) (76 atoms): 305 s on 16 vCPUs (AMD EPYC).", "HSE06-D3(BJ) single point, with a search for lower electronic states (76 atoms): 17 s on one H100.", "single points of a molecule or a capped cluster in HSE06-D3(BJ), ωB97M-V, r²SCAN+rVV10, in a triple-zeta basis, in the DFT code, 6 runs (4 to 27 atoms): 4 to 269 s each on 8 vCPUs (AMD EPYC, Intel Xeon).", "CCSD(T) of a molecule or a capped cluster in a triple-zeta basis, with MP2 in a quadruple-zeta one, in the DFT code (23 atoms): 398 s on 16 vCPUs (Intel Xeon).", "CCSD(T) of a molecule or a capped cluster in a triple-zeta basis, with MP2 in a quadruple-zeta one, in the DFT code (4 atoms): 14 s on 8 vCPUs (AMD EPYC).", "CCSD(T) of a molecule or a capped cluster in a triple-zeta basis, with MP2 in a quadruple-zeta one, in the DFT code, 4 runs (27 atoms): 390 to 984 s each on 32 vCPUs (AMD EPYC, AMD EPYC 9755)."]}